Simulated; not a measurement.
{"formula": "Ba2LaRh", "space_group": "P4/nmm", "property": "magnetic moments under pressure", "method": {"name": "r²SCAN, from cells of slightly less and more volume with the shape and atoms relaxed, at 0 K", "program": "dft", "known_error": "In our tests of r²SCAN on three strongly magnetic metals, the net moment's fall with pressure was within 12% of the measured one in two of them, but three times too small in YFe₂, and in 29 crystals whose d ln m/d ln V was 1 or more, another meta-GGA found no magnetic order in half, and typically differed by a factor of two in the rest."}, "notes": ["The remaining notes are on the crystal's structure and ground state.", "r²SCAN can give a metal moments that are too large, or that the real one lacks, and can choose the wrong order."], "caution": "The crystal's structure or ground state is in some doubt; see the notes after the results.", "values": {"log_moment_slope_with_log_volume": 0.73, "hydrostatic_bulk_modulus_GPa": 17.8}, "structure": {"origin_choice": 2, "cell": {"a": 4.191, "c": 19.819}, "sites": [["Ba", "2c", 0.25, 0.25, 0.0887], ["Ba", "2c", 0.25, 0.25, 0.7268], ["La", "2c", 0.25, 0.25, 0.4331], ["Rh", "2c", 0.25, 0.25, 0.5802]], "relaxed_in": "r²SCAN", "starting_structure": "a calculated one from the Alexandria database"}, "ground_state": {"method": "r²SCAN", "program": "dft", "energy_above_hull_meV_per_atom": 48, "magnetic_order": "ferromagnetic", "kind_of_order_is_decided_in_this_method": false}, "notes_on_the_results": {"notes": ["With 2% less and more volume (steps of 0.02 in ln V), and the shape and atoms relaxed, in the same magnetic order, the pressure changes by +0.37 and −0.34 GPa, which is a bulk modulus of 17.8 GPa. Each 1% of volume changes a by 0.27% and c by 0.47%.", "The integral of the spin density's size, which is 0.29 μB per atom, changes by −1.53% when squeezed and by +1.39% when stretched, so d ln m/d ln V is 0.73. The net moment changes by −0.007 and +0.005 μB per formula unit.", "The remaining notes are on the crystal's structure and ground state.", "The magnetic order is undecided, since a rougher run with opposed spins, which are slight within the atomic spheres, ended near or below parallel spins and wasn't followed up."]}, "run_times": {"this_property": ["r²SCAN relaxation in a fixed cell, 5 runs (8 atoms, 288 k-points, spin-polarised): from 18 s (1 step) to 1.9 min (5 steps) on 16 vCPUs, summing to 3.9 min."]}}